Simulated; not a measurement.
{"formula": "Li3CuH4", "space_group": "Pmn2_1", "property": "refractive index and optical absorption", "method": {"name": "r²SCAN by independent particles, moved to HSE06's gap, without excitons, local fields, phonons or spin–orbit coupling", "program": "dft", "known_error": "In our tests on 54 crystals with direct gaps over 1.2 eV, it missed the refractive index measured below the gap by 3% on average, while Abbe numbers were about a quarter too high, and absorption near the edge was often only half the measured."}, "notes": ["The onsets share the error of HSE06's gap. In our tests on 80 compounds of Cu or Ag, HSE06 missed the measured gap by 0.35 eV on average, and was usually too narrow.", "Coordinates of k are in the reciprocal axes of the conventional cell.", "The remaining notes are on the crystal's structure and ground state.", "The gap in r²SCAN is typically 20 to 30% too narrow, by our tests."], "values": {"refractive_index_at_long_wavelengths": 2.03, "electronic_permittivity": 4.12, "refractive_index_at_589_nm": 2.13, "refractive_index_at_589_nm_by_polarisation": {"along a": 2.1, "along b": 2.13, "along c": 2.16}, "birefringence_at_long_wavelengths": 0.049, "birefringence_at_589_nm": 0.06, "abbe_number": 13, "onset_of_direct_absorption_at_1_per_μm_eV": 3.44, "onset_above_band_gap_eV": 0.18, "onset_of_direct_absorption_at_10_per_μm_eV": 4.03, "direct_absorption_at_589_nm_per_μm": 0, "efficiency_of_an_ideal_solar_cell_0.5_μm_thick_by_direct_absorption_percent": 1.3}, "structure": {"cell": {"a": 5.96, "b": 5.168, "c": 4.689}, "sites": [["Li", "2a", 0, 0.1323, 0], ["Li", "4b", 0.2472, 0.3246, 0.4985], ["Cu", "2a", 0, 0.8155, 0.4957], ["H", "2a", 0, 0.1203, 0.5896], ["H", "2a", 0, 0.8079, 0.15], ["H", "4b", 0.2318, 0.6768, 0.5951]], "relaxed_in": "r²SCAN", "starting_structure": "a calculated one from the Alexandria database"}, "ground_state": {"method": "r²SCAN", "program": "dft", "energy_above_hull_meV_per_atom": 3, "magnetic_order": "none"}, "notes_on_the_results": {"notes": ["Every transition is moved up by 0.80 eV, which makes the least direct gap 3.40 eV, as in HSE06. The band gap in HSE06 is 3.25 eV, and without phonons nothing is absorbed between the two.", "The transition across r²SCAN's least direct gap, at a point near k = (0.23, 0, 0), is weak: its Kane energy 2|p|²/m is 0.36 eV, as a mean over polarisations (0.00 along a, 1.1 along b and 0.00 along c). The first transition at that point whose mean Kane energy is 1 eV or more lies 0.48 eV higher.", "Some polarisation reaches 1 per μm at 3.41 eV, and at 3.69 eV all of them do, a spread of 0.28 eV. By axis, it is first reached at 3.69 eV along a, 3.41 eV along b and 3.61 eV along c.", "Up to 10 eV, the mean ε₂, smoothed by 0.1 eV, has peaks of 7.1 at 5.0 eV and 4.4 at 8.8 eV."]}, "run_times": {"this_property": ["HSE06 single point with band energies (16 atoms, 64 k-points, bands at 4 k-points): 46 s on 16 vCPUs (Intel Xeon).", "r²SCAN single point with independent-particle optics (16 atoms, 120 k-points, 60-point k-mesh for the optics, 70 bands, k·p interpolation between the k-points): 59 s on 4 vCPUs (Intel Xeon).", "r²SCAN single point with independent-particle optics (16 atoms, 120 k-points, 1 k-point for the optics, 23 empty bands): 24 s on 4 vCPUs (Intel Xeon).", "Together these used 18 vCPU-minutes."]}}